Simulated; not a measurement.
{"formula": "NaLiAs2S4", "space_group": "P1", "property": "effective masses", "method": {"name": "r²SCAN without spin–orbit coupling or phonons, as the bare bands' conductivity masses, averaged over each edge's carriers at 300 K", "program": "The DFT code and BoltzTraP2 26.3.1", "known_error": "In our tests against HSE06 with spin–orbit coupling, r²SCAN's mean masses were 8% off for the electrons of 12 semiconductors and 13% off for the holes of nine, which were mostly too light."}, "notes": ["A carrier's mass is the harmonic mean over directions.", "The distance to the next band is the least at one k-point, among the states within 0.1 eV of the edge.", "Coordinates of k are in the reciprocal axes of the conventional cell.", "The remaining notes are on the crystal's structure and ground state.", "The gap in r²SCAN is typically 20 to 30% too narrow, by our tests."], "values": {"electron_mass_mₑ": 0.5, "electron_masses_by_direction_mₑ": {"at 2° from b": 0.22, "along a": 0.8, "at 2° from the normal to the ab plane": 10}, "electron_density_of_states_mass_mₑ": 1.4, "effective_density_of_conduction_states_at_300_K_per_cm3": 4.2e+19, "conduction_bottom_at": "zone-boundary point k = (0, 0.5, 0)", "distance_to_the_next_conduction_band_eV": 1.71, "hole_mass_mₑ": 1.2, "hole_masses_by_direction_mₑ": {"at 8° from the normal to the ac plane": 0.89, "at 24° from [10−1]": 1.0, "at 5° from a": 2.6}, "hole_density_of_states_mass_mₑ": 2.4, "effective_density_of_valence_states_at_300_K_per_cm3": 9.6e+19, "valence_top_at": "near k = (0.37, 0.53, 0.45)", "distance_to_the_next_valence_band_eV": 0.22}, "structure": {"cell": {"a": 5.515, "b": 5.639, "c": 6.629, "alpha": 67.3, "beta": 68.73, "gamma": 89.73}, "sites": [["Na", "1a", 0, 0, 0], ["Li", "1a", 0.4954, 0.4662, 0.0154], ["As", "1a", 0.3216, 0.7432, 0.4414], ["As", "1a", 0.8242, 0.3166, 0.4348], ["S", "1a", 0.2186, 0.3178, 0.4931], ["S", "1a", 0.4757, 0.9533, 0.0558], ["S", "1a", 0.6965, 0.6673, 0.5321], ["S", "1a", 0.9656, 0.4796, 0.0487]], "relaxed_in": "r²SCAN", "starting_structure": "a calculated one from the Materials Project"}, "ground_state": {"method": "r²SCAN", "program": "dft", "energy_above_hull_meV_per_atom": 6, "magnetic_order": "none"}, "run_times": {"this_property": ["r²SCAN single point with band energies, 5 runs (8 atoms, 4×4×4 k-mesh): from 5 s (bands at 268 k-points) to 17 s (bands at 170 k-points) on 16 vCPUs, summing to 48 s.", "r²SCAN single point with band energies (8 atoms, 4×4×4 k-mesh, bands at 2 k-points): 7 s on 4 vCPUs (AMD EPYC).", "BoltzTraP2, band interpolation and Boltzmann transport (8 atoms, 3 bands, 696 irreducible k-points): 15 s on 4 vCPUs (Intel Xeon).", "Together these used 14 vCPU-minutes."]}}